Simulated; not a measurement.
{"subject": "Diffusion of one Co adatom on two layers of pseudomorphic Co on Rh(111)", "series": ["Adatoms on two layers of pseudomorphic Co on Rh(111), in which the adatom changes", "Co adatoms on Rh(111), with a pseudomorphic cap beneath them, in which the cap changes"], "method": {"PBEsol": "Plane-wave PAW in the DFT code, with a cutoff of 420 eV (the middle of a smooth one), 3 × 3 k-points centred on Γ, Gaussian smearing of 0.15 eV extrapolated to zero, and a dipole correction. Spin is collinear, with a free moment. Each site and saddle is converged to 0.03 eV/Å on DFT's own forces, and each saddle's DFT curvature along its path is negative or nearly zero, unless a doubt says otherwise. Forces had an SCF tolerance of 1e-6 eV an atom, which is looser than the default. Each energy had the default, and the program's search for lower electronic states. In a magnetic slab that search keeps the order of the slab's moments.", "r²SCAN+rVV10": "Converged in the same way at its own lattice constant (+0.2%), with a cutoff of 510 eV. PBEsol's points didn't give its barriers, so it had a search of its own, from those paths.", "RPBE": "Converged in the same way at its own lattice constant (+1.9%), with a cutoff of 420 eV. Its points began at PBEsol's, and it had no search of its own for other sites or paths.", "search": "The learned potential PET-OMat-S v1.0.0, corrected to this case's 41 PBEsol points, proposed the structures. From 10 unlike places it found 2 sites and traced 3 paths between sites, and 4 exchanges with one surface atom, of which DFT followed the lowest if it came within about 0.6 eV of the hops. Every energy here is DFT's, but which sites a saddle joins, and the stability of each point in other directions, rest on that corrected potential.", "left_out": "The energies have no zero-point or thermal part, and no spin–orbit coupling. The cell is neutral, and the surface has no defects but those named."}, "known_errors": ["No measurement on a strained, capped, alloyed or partly covered metal was compared. Against 87 measured barriers on flat faces, mostly of metals, r²SCAN+rVV10's median error is 26% (0.08 eV), more often too high than too low, which misses our mark of 20%. Between cases that share an adatom or a substrate and differ by over 0.1 eV, it has the right order in 169 of 186 pairs, with a mean error of 47% of the mean difference. The measurements have errors too, and those of different laboratories sometimes differ severalfold. On the 67 that all three have, the median errors are 25% in r²SCAN+rVV10, 26% in PBEsol and 19% in RPBE.", "Against 26 measured adsorption energies of metal atoms, nearly all on metals, r²SCAN+rVV10's median error is 26% (0.53 eV; always guessing the measured median gives 15%), and it binds too strongly in 21. That misses our mark of 10%.", "A harder search from other starts, begun on another potential, was made for 24 random cases of this sort. It changed none of 31 barriers by over 0.03 eV, and 2 more had a value in only one of the searches. Rearranged structures are only met by chance, and it met one over 0.1 eV below the usual search's lowest in 1 of those cases. In one its lowest site was 1.6 eV (20%) higher.", "In 15 random cases on flat metals, two more layers with a finer k-mesh and more vacuum changed barriers by a mean of 0.01 eV (2% of their mean size) and at most 0.03 eV, and adsorption energies by a mean of 0.04 eV (1% or less of their mean size) and at most 0.14 eV. In 1 case the larger cell gave no barrier. In one more the two cells' lowest sites were unlike structures, 2.8 eV apart.", "In 11 random cases on flat metals, a wider cell changed barriers by a mean of 0.01 eV (3% of their mean size) and at most 0.07 eV, and adsorption energies by a mean of 0.04 eV (1% of their mean size) and at most 0.11 eV. In one more the two cells' lowest sites were unlike structures, 1.1 eV apart."], "meanings": "An adsorption energy is from the clean slab and the free atom, and is negative where the atom binds. A barrier for hopping is the highest saddle on the lowest route that was found from the adatom's lowest site to a copy of it, less that site's energy. A structure counts as rearranged, and not as a site, if an atom of the slab has left its place, or if the adatom lies over 2 Å below where it would touch the slab from above (by covalent radii). In an exchange the adatom takes a surface atom's place, and that atom becomes the adatom. Its barrier also counts from the lowest site.", "doubts": ["Some of these results are doubtful; see the notes after them."], "energies_eV": {"barrier for hopping, in the easiest direction": {"PBEsol": 0.341, "r²SCAN+rVV10": 0.295, "RPBE": 0.128}, "barrier for exchange with a surface atom": {"PBEsol": 0.453, "r²SCAN+rVV10": 0.274, "RPBE": 0.485}, "adsorption energy": {"PBEsol": -4.941, "r²SCAN+rVV10": -4.108, "RPBE": -3.501}}, "agreement_between_methods": ["The barrier for hopping spans 0.213 eV among these 3 methods, or 84% of their mean size.", "The adsorption energy spans 1.440 eV among these 3 methods, or 34% of their mean size.", "The separate search in r²SCAN+rVV10 found the directions unlike, with a barrier of 0.317 eV in any but the easiest.", "Of the easiest hop and exchange, the easiest hop is lower in PBEsol and RPBE, while exchange is lower in r²SCAN+rVV10.", "They agree on the sign of each energy that more than one of them gives."], "rates_per_second": {"about": "At 25, 100, 250 and 400 °C, for crossing one copy of that saddle from the site that its barrier counts from, by transition-state theory with no tunnelling or recrossing. Every method takes PBEsol's prefactors, which treat the adatom alone, on a held slab, as a quantum harmonic oscillator. The prefactors haven't been checked against measurements, and an error of 0.1 eV in a barrier changes a rate 49-fold at 25 °C and 5.6-fold at 400 °C.", "hopping, in the easiest direction": {"prefactor": "7.2e12, 7.1e12, 7.0e12, 7.0e12 (from vibrations of 4.9, 5.7 and 5.7 THz at the site, and 3.7 and 6.3 THz across the saddle)", "note": "The barrier is under 3 kT from 250 °C in RPBE. The motion is then no longer by separate hops, and the rate is only a scale.", "PBEsol": "1.2e7, 1.8e8, 3.6e9, 2.0e10", "r²SCAN+rVV10": "7.4e7, 7.4e8, 1.0e10, 4.3e10", "RPBE": "4.9e10, 1.3e11, 4.1e11, 7.7e11", "fastest_over_slowest": "4.0e3, 7.5e2, 1.1e2, 39"}, "exchange with a surface atom": {"prefactor": "7.2e12, 7.1e12, 7.0e12, 7.0e12 (assumed to be that for hopping in the easiest direction, so these rates may be tenfold off or more)", "PBEsol": "1.6e5, 5.4e6, 3.0e8, 2.8e9", "r²SCAN+rVV10": "1.7e8, 1.4e9, 1.6e10, 6.2e10", "RPBE": "4.6e4, 2.0e6, 1.5e8, 1.6e9", "fastest_over_slowest": "3.7e3, 7.1e2, 1.1e2, 38"}}, "routes_in_PBEsol": {"barrier for hopping, in the easiest direction": "Routes of this height span the whole plane. On the corrected potential one of them has 1 move, of 2.7 Å, and advances by (-1.3, 2.3) Å.", "barrier for exchange with a surface atom": "On the corrected potential the Co atom that is pushed out ends 2.7 Å from where the adatom was."}, "sites_and_saddles_in_PBEsol": {"lowest site": {"place": "an hcp hollow (above an atom of the second layer)", "nearest_neighbours_A": "3 Co at 2.20, 1 Co at 2.44", "height_over_the_clean_slab's_outermost_atom_A": 0.78, "most_displaced_atom_of_the_slab": "Co, by 0.49 Å", "adatom's_Bader_charge_e": -0.02, "adatom's_Hirshfeld_moment_muB_along_the_top_layer's": 1.84, "change_in_the_work_function_eV": 0.09, "atoms_around_the_adatom_A": "Co 0.00 0.00 0.00; Co -1.76 1.02 -0.83; Co 0.00 -2.04 -0.83; Co 1.76 1.02 -0.82; Co 0.00 0.00 -2.44; Co -2.67 -1.54 -0.74; Co 0.01 3.09 -0.74; Co 2.68 -1.54 -0.74; Co -2.74 -0.09 -2.60; Co -1.45 -2.32 -2.60; Co -1.28 2.42 -2.60; Co 1.46 -2.32 -2.60; Co 1.29 2.42 -2.60; Co 2.74 -0.09 -2.60"}, "saddle of the hop": {"energy_over_the_lowest_site_eV": 0.341, "place": "an fcc hollow (above no atom of the second layer)", "nearest_neighbours_A": "1 Co at 2.22, 1 Co at 2.23, 1 Co at 2.25", "height_over_the_clean_slab's_outermost_atom_A": 1.51, "most_displaced_atom_of_the_slab": "Co, by 0.13 Å", "adatom's_Bader_charge_e": -0.01, "adatom's_Hirshfeld_moment_muB_along_the_top_layer's": 2.06, "change_in_the_work_function_eV": -0.18, "adatom's_rough_share_of_the_motion_along_the_path": 0.52, "atoms_around_the_adatom_A": "Co 0.00 0.00 0.00; Co 1.44 -0.77 -1.51; Co -1.46 -0.75 -1.50; Co -0.02 1.69 -1.49; Co -0.01 -2.99 -1.49; Co 2.64 1.59 -1.49; Co -2.67 1.59 -1.49; Co -0.01 -1.49 -3.31; Co 1.32 0.84 -3.31; Co -1.36 0.84 -3.31"}, "saddle of the exchange": {"energy_over_the_lowest_site_eV": 0.453, "nearest_neighbours_A": "1 Co at 2.18, 1 Co at 2.23, 1 Co at 2.31, 1 Co at 2.32, 1 Co at 2.60", "height_over_the_clean_slab's_outermost_atom_A": 0.09, "most_displaced_atom_of_the_slab": "Co, by 1.65 Å, with its neighbours 1 Co at 2.18, 1 Co at 2.20, 1 Co at 2.26, 1 Co at 2.30, 1 Co at 2.42, 1 Co at 2.55 Å", "adatom's_Bader_charge_e": -0.08, "adatom's_Hirshfeld_moment_muB_along_the_top_layer's": 1.73, "change_in_the_work_function_eV": 0.2, "adatom's_rough_share_of_the_motion_along_the_path": 0.05, "atoms_around_the_adatom_A": "Co 0.00 0.00 0.00; Co -0.27 -2.16 -0.03; Co 0.11 1.08 -1.95; Co 1.61 1.66 -0.10; Co -1.33 1.89 -0.09; Co 1.38 -1.31 -1.78; Co -1.28 -1.26 -1.89; Co -2.57 -0.49 -0.07; Co 2.83 -0.60 -0.07; Co -2.54 0.99 -1.92; Co 1.81 -3.04 -0.04; Co 2.85 0.95 -1.90; Co 1.36 3.26 -1.95; Co -1.23 3.31 -1.96; Co -0.06 4.10 -0.09; Co 0.19 -3.69 -1.84; Rh -1.20 0.20 -3.98; Co -3.85 1.66 -0.09"}, "other site 1": {"energy_over_the_lowest_site_eV": 0.0, "place": "an hcp hollow (above an atom of the second layer)", "nearest_neighbours_A": "3 Co at 2.20, 1 Co at 2.44", "height_over_the_clean_slab's_outermost_atom_A": 0.77, "most_displaced_atom_of_the_slab": "Co, by 0.50 Å", "adatom's_Bader_charge_e": -0.02, "adatom's_Hirshfeld_moment_muB_along_the_top_layer's": 1.84, "change_in_the_work_function_eV": 0.09, "atoms_around_the_adatom_A": "Co 0.00 0.00 0.00; Co 1.76 1.02 -0.82; Co 0.00 -2.04 -0.82; Co -1.76 1.02 -0.82; Co 0.00 0.00 -2.44; Co 2.67 -1.54 -0.74; Co 0.00 3.09 -0.74; Co -2.68 -1.54 -0.74; Co 2.74 -0.09 -2.60; Co 1.45 -2.33 -2.60; Co 1.29 2.42 -2.60; Co -1.29 2.42 -2.60; Co -1.45 -2.33 -2.60; Co -2.74 -0.09 -2.60"}}, "in_the_other_searches": {"r²SCAN+rVV10": {"lowest site": {"nearest_neighbours_A": "1 Co at 2.19, 1 Co at 2.26, 1 Co at 2.27", "size_of_the_adatom's_moment_muB": 2.1}, "saddle of the easiest hop": {"place": "0.3 Å from an fcc hollow (above no atom of the second layer)", "nearest_neighbours_A": "1 Co at 2.26, 1 Co at 2.31, 1 Co at 2.35", "size_of_the_adatom's_moment_muB": 2.29}}}, "clean_surface": {"work_function_eV": {"PBEsol": 4.7, "r²SCAN+rVV10": 4.44, "RPBE": 4.33}, "top_layer's_d_band_centre_from_the_Fermi_level_eV": {"PBEsol": {"Co": -1.29}}, "largest_Hirshfeld_moment_of_an_atom_muB": {"PBEsol": 1.82, "r²SCAN+rVV10": 1.99, "RPBE": 1.86}}, "free_atom": {"moment_muB": {"PBEsol": 3.0, "r²SCAN+rVV10": 3.0, "RPBE": 3.0}}, "notes_on_the_results": {"doubts": ["r²SCAN+rVV10 converged on a lower saddle than the one given, which the search's last paths don't include, so it may have missed a lower route.", "The separate search in r²SCAN+rVV10 gave a lower barrier for exchange with a surface atom. Its saddle isn't quite PBEsol's, so the difference may be a missed path's, and not the functional's.", "At the lowest site the atom lies at least partly within the top layer, so it is no ordinary adatom, and a hop's barrier includes its climb out."]}, "run_times": ["r²SCAN+rVV10 relaxation of a bulk metal in the DFT code (1 atoms): 9 s on 8 vCPUs (AMD EPYC).", "r²SCAN+rVV10 relaxation of a clean slab (80 atoms): 4,123 s on 16 vCPUs (Intel Xeon).", "PBEsol relaxation of a bulk metal in the DFT code (1 atoms): 8 s on 8 vCPUs (AMD EPYC).", "PBEsol relaxation of a clean slab, 2 runs (80 atoms): 72 to 281 s each on 16 vCPUs (AMD EPYC).", "search for sites and paths on the learned potential PET-OMat-S v1.0.0 (81 atoms): 345 s on 8 vCPUs (AMD EPYC).", "PBEsol single points that steer the search in the DFT code, 8 runs (81 atoms): 486 to 806 s each on 16 vCPUs (AMD EPYC 9755, Intel Xeon, Intel Xeon 6975P-C).", "search for sites and paths on the learned potential PET-OMat-S v1.0.0, corrected to the DFT points so far, 13 runs (81 atoms): 153 to 1,840 s each on 8 vCPUs (AMD EPYC, Intel Xeon).", "PBEsol points that settle a minimum, and its search for lower states, in the DFT code, 2 runs (81 atoms): 418 to 776 s each on 16 vCPUs (AMD EPYC, Intel Xeon).", "PBEsol points that settle a saddle, and its search for lower states, in the DFT code, 6 runs (81 atoms): 566 to 2,261 s each on 16 vCPUs (AMD EPYC, Intel Xeon).", "PBEsol single point of a clean slab, with the search for lower states, in the DFT code (80 atoms): 260 s on 16 vCPUs (AMD EPYC).", "PBEsol states of a free atom in the DFT code (1 atoms): 26 s on 8 vCPUs (AMD EPYC).", "PBEsol single points for the adatom's vibrations in the DFT code, 3 runs (81 atoms): 587 to 674 s each on 16 vCPUs (AMD EPYC 9755).", "r²SCAN+rVV10 single point of a clean slab, with the search for lower states, in the DFT code (80 atoms): 546 s on 16 vCPUs (AMD EPYC).", "r²SCAN+rVV10 states of a free atom in the DFT code (1 atoms): 152 s on 8 vCPUs (AMD EPYC).", "r²SCAN+rVV10 points that settle a saddle, and its search for lower states, in the DFT code, 11 runs (81 atoms): 1,898 to 4,892 s each on 16 vCPUs (AMD EPYC, Intel Xeon).", "r²SCAN+rVV10 points that settle a minimum, and its search for lower states, in the DFT code, 4 runs (81 atoms): 2,237 to 6,467 s each on 16 vCPUs (AMD EPYC, Intel Xeon).", "r²SCAN+rVV10 single points that steer the search in the DFT code, 14 runs (81 atoms): 809 to 2,882 s each on 16 vCPUs (AMD EPYC, Intel Xeon, Intel Xeon 6975P-C).", "search for sites and paths on the learned potential PET-OMat-S v1.0.0, corrected to the DFT points so far, 7 runs (81 atoms): 230 to 930 s each on 16 vCPUs (AMD EPYC, Intel Xeon).", "r²SCAN+rVV10 single points that steer the search in the DFT code, 9 runs (81 atoms): 25 to 74 s each on one H100.", "r²SCAN+rVV10 points that settle a minimum, and its search for lower states, in the DFT code, 4 runs (81 atoms): 79 to 165 s each on one H100.", "r²SCAN+rVV10 points that settle a saddle, and its search for lower states, in the DFT code, 8 runs (81 atoms): 107 to 213 s each on one H100.", "RPBE relaxation of a bulk metal in the DFT code (1 atoms): 8 s on 8 vCPUs (AMD EPYC).", "RPBE relaxation of a clean slab, 2 runs (80 atoms): 80 to 315 s each on 16 vCPUs (AMD EPYC).", "RPBE single point of a clean slab, with the search for lower states, in the DFT code (80 atoms): 372 s on 16 vCPUs (Intel Xeon).", "RPBE states of a free atom in the DFT code (1 atoms): 30 s on 8 vCPUs (AMD EPYC).", "RPBE points that settle a saddle, and its search for lower states, in the DFT code, 3 runs (81 atoms): 567 to 1,481 s each on 16 vCPUs (AMD EPYC, Intel Xeon).", "RPBE points that settle a minimum, and its search for lower states, in the DFT code, 2 runs (81 atoms): 490 to 502 s each on 16 vCPUs (AMD EPYC).", "PBEsol points that settle a minimum, and its search for lower states, in the DFT code (81 atoms): 58 s on one H100.", "RPBE points that settle a minimum, and its search for lower states, in the DFT code (81 atoms): 78 s on one H100."]}